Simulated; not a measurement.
{"material": "amorphous Y₀.₇Si₀.₃O₁.₆₅ on GaN", "family": "amorphous insulators on GaN and silicon carbide", "design": {"channel": "GaN", "host": "Y", "guest": "Si", "share": 0.3, "nitrogen": 0}, "what": "one periodic stack of amorphous Y₀.₇Si₀.₃O₁.₆₅ and GaN(0001), with two interfaces", "formula": "Ga120Y28H18N120O75Si12", "method": "Quenched from the melt with the learned potential PET-MAD, and partly relaxed in r²SCAN with the channel's inner planes held. The barriers use this stack's line-up, HSE06 edges for the channel, and dielectric-dependent PBE0 edges for the vibrating glass. The channel is two mirrored halves, whose backs are capped with hydrogen and face each other across a gap.", "check_against_measurements": {"summary": "Barriers for holes were compared with 18 photoemission values from three groups, mostly of simple oxides on GaN. A change of insulator within one group's values was 0.63 eV off, against 1.03 eV for predicting no change, but among the metal oxides alone it was hardly better than predicting no change. Barriers for electrons failed the same check (1.6 eV off, no better than no change), and oxynitrides, the interface's own dipole and the other properties are unchecked.", "properties": {"barrier for holes": {"bar": "missed, with an error in a change of 0.63 eV, where 0.5 was allowed and predicting no change gives 1.03", "least_change_taken_as_resolved": "0.65 eV"}}, "failed": {"barrier for electrons": "an error in a change of 1.63 eV, against a bar of 0.50 and 1.60 for predicting no change"}}, "known_limit": "Against 12 measured cases on GaN and SiC, ten of this method's conduction edges were within about 0.8 eV, as often high as low. MgO's was about 3 eV too low, and that of an oxide of Al and Ti 1.5 eV too high. So a change in the barrier for electrons between insulators was no better than predicting none.", "caveats": ["By our own rule, a cell is partly crystallised if its cations' strongest Bragg peak is over half a perfect crystal's. Glassy ones have 0.15 to 0.4 of it, and some lie between.", "The hybrid's gaps of these glasses can miss those of real films by about 2 eV either way. Silica's is 9.9 eV against a measured 8.9 (Afanas'ev and Stesmans, 2000), and MgO's barriers on GaN are 2.3 eV for holes and 0.1 for electrons, against a measured 1.2 and 2.8 (Supardan and colleagues, 2019)."], "quench_ps": 13.8, "partly_crystallised": false, "strongest_bragg_peak_of_the_cations": 0.303, "barriers_ev": {"electrons": 2.608, "holes": 0.789}, "r2scan_gap_at_one_k_point_ev": 2.291, "largest_force_left_ev_angstrom": 0.111, "structure_from_learned_potential": {"lattice_angstrom": [[9.567, 5.524, 0.0], [-9.567, 5.524, 0.0], [0.0, 0.0, 45.677]], "sites_fractional": [["Ga", 0.0042, 0.4971, 0.6179], ["Ga", 0.1642, 0.8277, 0.6138], ["Ga", 0.9925, 0.992, 0.6121], ["Ga", 0.1669, 0.3304, 0.6153], ["Ga", 0.3355, 0.6632, 0.6156], ["Ga", 0.3311, 0.1673, 0.6113], ["Ga", 0.5024, 0.5005, 0.6145], ["Ga", 0.6639, 0.8296, 0.6126], ["Ga", 0.5059, 0.9932, 0.6118], ["Ga", 0.6677, 0.3313, 0.6071], ["Ga", 0.8335, 0.6661, 0.6133], ["Ga", 0.8369, 0.1642, 0.6183], ["N", 0.1679, 0.6614, 0.6011], ["N", 0.3373, 0.9982, 0.6008], ["N", 0.1615, 0.1623, 0.5992], ["N", 0.3348, 0.4973, 0.6011], ["N", 0.4964, 0.826, 0.5985], ["N", 0.5021, 0.3342, 0.5993], ["N", 0.6671, 0.6643, 0.5993], ["N", 0.828, 0.9993, 0.5997], ["N", 0.6702, 0.1651, 0.6009], ["N", 0.8373, 0.4982, 0.6012], ["N", 0.9996, 0.8278, 0.5991], ["N", 0.9992, 0.3307, 0.6015], ["Ga", 0.1671, 0.6654, 0.5581], ["Ga", 0.3334, 0.9991, 0.5574], ["Ga", 0.1651, 0.1666, 0.557], ["Ga", 0.3331, 0.4998, 0.558], ["Ga", 0.4989, 0.8312, 0.5565], ["Ga", 0.4992, 0.3341, 0.5562], ["Ga", 0.6666, 0.6665, 0.557], ["Ga", 0.8325, 0.0006, 0.5574], ["Ga", 0.6681, 0.165, 0.5569], ["Ga", 0.8366, 0.5018, 0.5572], ["Ga", 0.0003, 0.8329, 0.5568], ["Ga", 0.9997, 0.3329, 0.5587], ["N", 0.0, 0.5, 0.5434], ["N", 0.1667, 0.8333, 0.5434], ["N", 0.0, 0.0, 0.5434], ["N", 0.1667, 0.3333, 0.5434], ["N", 0.3333, 0.6667, 0.5434], ["N", 0.3333, 0.1667, 0.5434], ["N", 0.5, 0.5, 0.5434], ["N", 0.6667, 0.8333, 0.5434], ["N", 0.5, 0.0, 0.5434], ["N", 0.6667, 0.3333, 0.5434], ["N", 0.8333, 0.6667, 0.5434], ["N", 0.8333, 0.1667, 0.5434], ["Ga", 0.0, 0.5, 0.5005], ["Ga", 0.1667, 0.8333, 0.5005], ["Ga", 0.0, 0.0, 0.5005], ["Ga", 0.1667, 0.3333, 0.5005], ["Ga", 0.3333, 0.6667, 0.5005], ["Ga", 0.3333, 0.1667, 0.5005], ["Ga", 0.5, 0.5, 0.5005], ["Ga", 0.6667, 0.8333, 0.5005], ["Ga", 0.5, 0.0, 0.5005], ["Ga", 0.6667, 0.3333, 0.5005], ["Ga", 0.8333, 0.6667, 0.5005], ["Ga", 0.8333, 0.1667, 0.5005], ["N", 0.1667, 0.6667, 0.4865], ["N", 0.3333, 1.0, 0.4865], ["N", 0.1667, 0.1667, 0.4865], ["N", 0.3333, 0.5, 0.4865], ["N", 0.5, 0.8333, 0.4865], ["N", 0.5, 0.3333, 0.4865], ["N", 0.6667, 0.6667, 0.4865], ["N", 0.8333, 1.0, 0.4865], ["N", 0.6667, 0.1667, 0.4865], ["N", 0.8333, 0.5, 0.4865], ["N", 0.0, 0.8333, 0.4865], ["N", 1.0, 0.3333, 0.4865], ["Ga", 0.1667, 0.6667, 0.4437], ["Ga", 0.3333, 1.0, 0.4437], ["Ga", 0.1667, 0.1667, 0.4437], ["Ga", 0.3333, 0.5, 0.4437], ["Ga", 0.5, 0.8333, 0.4437], ["Ga", 0.5, 0.3333, 0.4437], ["Ga", 0.6667, 0.6667, 0.4437], ["Ga", 0.8333, 1.0, 0.4437], ["Ga", 0.6667, 0.1667, 0.4437], ["Ga", 0.8333, 0.5, 0.4437], ["Ga", 0.0, 0.8333, 0.4437], ["Ga", 1.0, 0.3333, 0.4437], ["N", 0.0, 0.5, 0.4297], ["N", 0.1667, 0.8333, 0.4297], ["N", 0.0, 0.0, 0.4297], ["N", 0.1667, 0.3333, 0.4297], ["N", 0.3333, 0.6667, 0.4297], ["N", 0.3333, 0.1667, 0.4297], ["N", 0.5, 0.5, 0.4297], ["N", 0.6667, 0.8333, 0.4297], ["N", 0.5, 0.0, 0.4297], ["N", 0.6667, 0.3333, 0.4297], ["N", 0.8333, 0.6667, 0.4297], ["N", 0.8333, 0.1667, 0.4297], ["Ga", 0.0, 0.5, 0.3868], ["Ga", 0.1667, 0.8333, 0.3868], ["Ga", 0.0, 0.0, 0.3868], ["Ga", 0.1667, 0.3333, 0.3868], ["Ga", 0.3333, 0.6667, 0.3868], ["Ga", 0.3333, 0.1667, 0.3868], ["Ga", 0.5, 0.5, 0.3868], ["Ga", 0.6667, 0.8333, 0.3868], ["Ga", 0.5, 0.0, 0.3868], ["Ga", 0.6667, 0.3333, 0.3868], ["Ga", 0.8333, 0.6667, 0.3868], ["Ga", 0.8333, 0.1667, 0.3868], ["N", 0.1667, 0.6667, 0.3728], ["N", 0.3333, 1.0, 0.3728], ["N", 0.1667, 0.1667, 0.3728], ["N", 0.3333, 0.5, 0.3728], ["N", 0.5, 0.8333, 0.3728], ["N", 0.5, 0.3333, 0.3728], ["N", 0.6667, 0.6667, 0.3728], ["N", 0.8333, 1.0, 0.3728], ["N", 0.6667, 0.1667, 0.3728], ["N", 0.8333, 0.5, 0.3728], ["N", 0.0, 0.8333, 0.3728], ["N", 1.0, 0.3333, 0.3728], ["H", 0.3333, 1.0, 0.3505], ["H", 0.1667, 0.1667, 0.3505], ["H", 0.3333, 0.5, 0.3505], ["H", 0.5, 0.8333, 0.3505], ["H", 0.6667, 0.6667, 0.3505], ["H", 0.6667, 0.1667, 0.3505], ["H", 0.8333, 0.5, 0.3505], ["H", 0.0, 0.8333, 0.3505], ["H", 1.0, 0.3333, 0.3505], ["Ga", 0.0122, 0.5022, 0.0024], ["Ga", 0.169, 0.8365, 0.9997], ["Ga", 0.9981, 0.0023, 0.0021], ["Ga", 0.166, 0.3345, 0.0011], ["Ga", 0.3356, 0.6761, 0.997], ["Ga", 0.33, 0.1684, 0.9987], ["Ga", 0.4974, 0.505, 0.9991], ["Ga", 0.6686, 0.8422, 0.0028], ["Ga", 0.4985, 0.0045, 0.0002], ["Ga", 0.67, 0.3436, 1.0], ["Ga", 0.8283, 0.6729, 0.0035], ["Ga", 0.8374, 0.1717, 0.9983], ["N", 0.1729, 0.6738, 0.0149], ["N", 0.3328, 0.0052, 0.014], ["N", 0.1669, 0.1689, 0.0152], ["N", 0.3316, 0.5064, 0.0123], ["N", 0.5004, 0.8392, 0.0141], ["N", 0.4978, 0.3376, 0.0126], ["N", 0.6612, 0.6692, 0.0158], ["N", 0.8348, 0.0068, 0.0152], ["N", 0.6676, 0.1718, 0.0127], ["N", 0.8413, 0.5089, 0.0138], ["N", 0.0014, 0.836, 0.0139], ["N", 0.0004, 0.3321, 0.0153], ["Ga", 0.1684, 0.6681, 0.057], ["Ga", 0.3333, 0.0009, 0.0566], ["Ga", 0.1674, 0.1672, 0.0572], ["Ga", 0.3333, 0.5017, 0.056], ["Ga", 0.4991, 0.8336, 0.0568], ["Ga", 0.4992, 0.3337, 0.0561], ["Ga", 0.6652, 0.6664, 0.0578], ["Ga", 0.8338, 0.0016, 0.0574], ["Ga", 0.6671, 0.167, 0.0561], ["Ga", 0.8347, 0.5007, 0.057], ["Ga", 0.0013, 0.8339, 0.0571], ["Ga", 0.9997, 0.3322, 0.0574], ["N", 0.0, 0.5, 0.0709], ["N", 0.1667, 0.8333, 0.0709], ["N", 0.0, 0.0, 0.0709], ["N", 0.1667, 0.3333, 0.0709], ["N", 0.3333, 0.6667, 0.0709], ["N", 0.3333, 0.1667, 0.0709], ["N", 0.5, 0.5, 0.0709], ["N", 0.6667, 0.8333, 0.0709], ["N", 0.5, 0.0, 0.0709], ["N", 0.6667, 0.3333, 0.0709], ["N", 0.8333, 0.6667, 0.0709], ["N", 0.8333, 0.1667, 0.0709], ["Ga", 0.0, 0.5, 0.1137], ["Ga", 0.1667, 0.8333, 0.1137], ["Ga", 0.0, 0.0, 0.1137], ["Ga", 0.1667, 0.3333, 0.1137], ["Ga", 0.3333, 0.6667, 0.1137], ["Ga", 0.3333, 0.1667, 0.1137], ["Ga", 0.5, 0.5, 0.1137], ["Ga", 0.6667, 0.8333, 0.1137], ["Ga", 0.5, 0.0, 0.1137], ["Ga", 0.6667, 0.3333, 0.1137], ["Ga", 0.8333, 0.6667, 0.1137], ["Ga", 0.8333, 0.1667, 0.1137], ["N", 0.1667, 0.6667, 0.1277], ["N", 0.3333, 1.0, 0.1277], ["N", 0.1667, 0.1667, 0.1277], ["N", 0.3333, 0.5, 0.1277], ["N", 0.5, 0.8333, 0.1277], ["N", 0.5, 0.3333, 0.1277], ["N", 0.6667, 0.6667, 0.1277], ["N", 0.8333, 1.0, 0.1277], ["N", 0.6667, 0.1667, 0.1277], ["N", 0.8333, 0.5, 0.1277], ["N", 0.0, 0.8333, 0.1277], ["N", 1.0, 0.3333, 0.1277], ["Ga", 0.1667, 0.6667, 0.1706], ["Ga", 0.3333, 1.0, 0.1706], ["Ga", 0.1667, 0.1667, 0.1706], ["Ga", 0.3333, 0.5, 0.1706], ["Ga", 0.5, 0.8333, 0.1706], ["Ga", 0.5, 0.3333, 0.1706], ["Ga", 0.6667, 0.6667, 0.1706], ["Ga", 0.8333, 1.0, 0.1706], ["Ga", 0.6667, 0.1667, 0.1706], ["Ga", 0.8333, 0.5, 0.1706], ["Ga", 0.0, 0.8333, 0.1706], ["Ga", 1.0, 0.3333, 0.1706], ["N", 0.0, 0.5, 0.1846], ["N", 0.1667, 0.8333, 0.1846], ["N", 0.0, 0.0, 0.1846], ["N", 0.1667, 0.3333, 0.1846], ["N", 0.3333, 0.6667, 0.1846], ["N", 0.3333, 0.1667, 0.1846], ["N", 0.5, 0.5, 0.1846], ["N", 0.6667, 0.8333, 0.1846], ["N", 0.5, 0.0, 0.1846], ["N", 0.6667, 0.3333, 0.1846], ["N", 0.8333, 0.6667, 0.1846], ["N", 0.8333, 0.1667, 0.1846], ["Ga", 0.0, 0.5, 0.2274], ["Ga", 0.1667, 0.8333, 0.2274], ["Ga", 0.0, 0.0, 0.2274], ["Ga", 0.1667, 0.3333, 0.2274], ["Ga", 0.3333, 0.6667, 0.2274], ["Ga", 0.3333, 0.1667, 0.2274], ["Ga", 0.5, 0.5, 0.2274], ["Ga", 0.6667, 0.8333, 0.2274], ["Ga", 0.5, 0.0, 0.2274], ["Ga", 0.6667, 0.3333, 0.2274], ["Ga", 0.8333, 0.6667, 0.2274], ["Ga", 0.8333, 0.1667, 0.2274], ["N", 0.1667, 0.6667, 0.2415], ["N", 0.3333, 1.0, 0.2415], ["N", 0.1667, 0.1667, 0.2415], ["N", 0.3333, 0.5, 0.2415], ["N", 0.5, 0.8333, 0.2415], ["N", 0.5, 0.3333, 0.2415], ["N", 0.6667, 0.6667, 0.2415], ["N", 0.8333, 1.0, 0.2415], ["N", 0.6667, 0.1667, 0.2415], ["N", 0.8333, 0.5, 0.2415], ["N", 0.0, 0.8333, 0.2415], ["N", 1.0, 0.3333, 0.2415], ["H", 0.3333, 1.0, 0.2638], ["H", 0.1667, 0.1667, 0.2638], ["H", 0.3333, 0.5, 0.2638], ["H", 0.5, 0.8333, 0.2638], ["H", 0.6667, 0.6667, 0.2638], ["H", 0.6667, 0.1667, 0.2638], ["H", 0.8333, 0.5, 0.2638], ["H", 0.0, 0.8333, 0.2638], ["H", 1.0, 0.3333, 0.2638], ["O", 0.6302, 0.8117, 0.6519], ["O", 0.1061, 0.7445, 0.7309], ["O", 0.9682, 0.0036, 0.7108], ["O", 0.0213, 0.5043, 0.6579], ["O", 0.4792, 0.3381, 0.8371], ["O", 0.8949, 0.9566, 0.874], ["Y", 0.0207, 0.3372, 0.6865], ["Y", 0.8419, 0.9596, 0.9205], ["O", 0.6094, 0.863, 0.7006], ["Y", 0.8062, 0.8476, 0.6853], ["O", 0.8667, 0.101, 0.7899], ["O", 0.1866, 0.8275, 0.9594], ["Si", 0.6636, 0.689, 0.9501], ["O", 0.8056, 0.7788, 0.8095], ["O", 0.0483, 0.5024, 0.963], ["O", 0.7245, 0.3095, 0.7993], ["O", 0.5586, 0.7961, 0.81], ["Y", 0.6726, 0.1942, 0.9365], ["O", 0.658, 0.3487, 0.7411], ["Y", 0.9185, 0.499, 0.8125], ["Y", 0.1245, 0.0817, 0.8705], ["O", 0.3812, 0.8491, 0.6954], ["O", 0.5999, 0.0355, 0.7474], ["Si", 0.1474, 0.1551, 0.9491], ["Y", 0.1359, 0.416, 0.853], ["Y", 0.6114, 0.5755, 0.8278], ["O", 0.5545, 0.4462, 0.8887], ["Y", 0.1967, 0.9298, 0.8071], ["O", 0.6801, 0.6269, 0.7], ["O", 0.3558, 0.7948, 0.8488], ["Si", 0.0264, 0.2193, 0.7995], ["O", 0.2892, 0.1585, 0.9588], ["O", 0.4743, 0.0015, 0.9588], ["O", 0.7803, 0.5431, 0.8384], ["O", 0.2092, 0.52, 0.8982], ["O", 0.7429, 0.7885, 0.7546], ["O", 0.3289, 0.1752, 0.6506], ["O", 0.0887, 0.7154, 0.7917], ["O", 0.3123, 0.0819, 0.7686], ["Y", 0.1582, 0.6802, 0.6876], ["Y", 0.233, 0.5335, 0.7629], ["Si", 0.5766, 0.3103, 0.71], ["O", 0.8596, 0.2459, 0.7187], ["O", 0.5464, 0.4693, 0.7877], ["O", 0.0214, 0.5352, 0.8549], ["Y", 0.4324, 0.562, 0.9012], ["O", 0.3422, 0.7655, 0.7613], ["Si", 0.3365, 0.8532, 0.9453], ["O", 0.0211, 0.9312, 0.7761], ["O", 0.6959, 0.3724, 0.9609], ["O", 0.8426, 0.1783, 0.9582], ["O", 0.1745, 0.3279, 0.6551], ["O", 0.1387, 0.2731, 0.773], ["Y", 0.3562, 0.0169, 0.6699], ["Y", 0.3563, 0.9501, 0.7384], ["O", 0.1599, 0.909, 0.8551], ["O", 0.8062, 0.6501, 0.6533], ["Y", 0.6869, 0.0924, 0.6967], ["Y", 0.8008, 0.9592, 0.8311], ["O", 0.8367, 0.1716, 0.6583], ["Si", 0.8643, 0.7994, 0.7763], ["O", 0.1877, 0.5238, 0.7109], ["O", 0.2965, 0.5706, 0.8157], ["O", 0.1717, 0.8303, 0.6534], ["O", 0.7981, 0.6767, 0.9623], ["O", 0.9338, 0.2557, 0.8758], ["O", 0.5216, 0.4968, 0.6549], ["Si", 0.4211, 0.7106, 0.8317], ["O", 0.3626, 0.6772, 0.6575], ["Y", 0.5579, 0.8214, 0.7579], ["O", 0.4134, 0.0583, 0.8203], ["Y", 0.6203, 0.5455, 0.7459], ["O", 0.0634, 0.1542, 0.8286], ["O", 0.6838, 0.0499, 0.8505], ["O", 0.2935, 0.3465, 0.8732], ["Y", 0.0362, 0.3594, 0.9274], ["O", 0.0062, 0.0168, 0.9617], ["O", 0.3359, 0.8669, 0.9099], ["Si", 0.6691, 0.5373, 0.6713], ["O", 0.5236, 0.1492, 0.702], ["O", 0.4383, 0.586, 0.741], ["O", 0.6675, 0.719, 0.9154], ["O", 0.0165, 0.3559, 0.8098], ["O", 0.7287, 0.0611, 0.9071], ["Y", 0.7897, 0.2356, 0.7631], ["O", 0.0911, 0.144, 0.9155], ["Y", 0.9103, 0.5688, 0.9457], ["Y", 0.1368, 0.1193, 0.6764], ["O", 0.487, 0.6501, 0.8574], ["O", 0.9536, 0.6617, 0.9032], ["O", 0.9888, 0.4964, 0.7612], ["O", 0.527, 0.9737, 0.653], ["O", 0.2393, 0.0285, 0.7068], ["Y", 0.1505, 0.7268, 0.8799], ["O", 0.1804, 0.2766, 0.71], ["O", 0.868, 0.6559, 0.7637], ["O", 0.3585, 0.7254, 0.9575], ["O", 0.8606, 0.3898, 0.9179], ["O", 0.6732, 0.3958, 0.6804], ["Y", 0.5094, 0.2543, 0.7951], ["O", 0.4659, 0.3638, 0.7138], ["O", 0.5151, 0.5534, 0.9588], ["O", 0.6928, 0.84, 0.9628], ["O", 0.6626, 0.2254, 0.8824], ["Si", 0.0204, 0.6571, 0.7591], ["Y", 0.3562, 0.4734, 0.6962], ["Y", 0.4536, 0.0243, 0.8628], ["O", 0.3646, 0.1576, 0.8812], ["Si", 0.4992, 0.8241, 0.6713], ["O", 0.159, 0.3034, 0.9605], ["Y", 0.1424, 0.1066, 0.7434], ["Si", 0.7652, 0.156, 0.8773], ["O", 0.9613, 0.9661, 0.6509], ["Y", 0.7883, 0.4748, 0.8808], ["Si", 0.4268, 0.3172, 0.8706]]}, "structure_after_r2scan": {"lattice_angstrom": [[9.567, 5.524, 0.0], [-9.567, 5.524, 0.0], [0.0, 0.0, 45.677]], "sites_fractional": [["Ga", 0.0055, 0.4973, 0.6181], ["Ga", 0.1653, 0.8278, 0.6141], ["Ga", 0.9934, 0.9922, 0.6126], ["Ga", 0.1678, 0.3307, 0.6157], ["Ga", 0.3367, 0.6638, 0.6159], ["Ga", 0.3319, 0.1674, 0.6117], ["Ga", 0.5032, 0.5006, 0.6147], ["Ga", 0.6646, 0.8298, 0.6129], ["Ga", 0.5064, 0.9936, 0.6122], ["Ga", 0.6687, 0.3321, 0.6077], ["Ga", 0.8344, 0.6664, 0.6135], ["Ga", 0.8378, 0.1645, 0.6184], ["N", 0.1694, 0.6619, 0.6011], ["N", 0.3381, 0.9985, 0.6007], ["N", 0.1624, 0.1626, 0.5994], ["N", 0.336, 0.498, 0.6013], ["N", 0.4973, 0.8266, 0.5986], ["N", 0.5028, 0.3345, 0.5994], ["N", 0.6678, 0.6647, 0.5994], ["N", 0.8289, 0.9992, 0.5999], ["N", 0.6708, 0.1655, 0.601], ["N", 0.8384, 0.4987, 0.6012], ["N", 0.0005, 0.8282, 0.5993], ["N", 0.0002, 0.3308, 0.6016], ["Ga", 0.1673, 0.6654, 0.5584], ["Ga", 0.3336, 0.9991, 0.5577], ["Ga", 0.1651, 0.1667, 0.5573], ["Ga", 0.3332, 0.4999, 0.5582], ["Ga", 0.499, 0.8312, 0.5568], ["Ga", 0.4994, 0.3342, 0.5565], ["Ga", 0.6667, 0.6666, 0.5573], ["Ga", 0.8326, 0.0006, 0.5577], ["Ga", 0.6682, 0.1651, 0.5572], ["Ga", 0.8367, 0.5019, 0.5574], ["Ga", 0.0004, 0.833, 0.5571], ["Ga", 0.9999, 0.3329, 0.5589], ["N", 0.0, 0.5, 0.5434], ["N", 0.1667, 0.8333, 0.5434], ["N", 0.0, 0.0, 0.5434], ["N", 0.1667, 0.3333, 0.5434], ["N", 0.3333, 0.6667, 0.5434], ["N", 0.3333, 0.1667, 0.5434], ["N", 0.5, 0.5, 0.5434], ["N", 0.6667, 0.8333, 0.5434], ["N", 0.5, 0.0, 0.5434], ["N", 0.6667, 0.3333, 0.5434], ["N", 0.8333, 0.6667, 0.5434], ["N", 0.8333, 0.1667, 0.5434], ["Ga", 0.0, 0.5, 0.5005], ["Ga", 0.1667, 0.8333, 0.5005], ["Ga", 0.0, 0.0, 0.5005], ["Ga", 0.1667, 0.3333, 0.5005], ["Ga", 0.3333, 0.6667, 0.5005], ["Ga", 0.3333, 0.1667, 0.5005], ["Ga", 0.5, 0.5, 0.5005], ["Ga", 0.6667, 0.8333, 0.5005], ["Ga", 0.5, 0.0, 0.5005], ["Ga", 0.6667, 0.3333, 0.5005], ["Ga", 0.8333, 0.6667, 0.5005], ["Ga", 0.8333, 0.1667, 0.5005], ["N", 0.1667, 0.6667, 0.4865], ["N", 0.3333, 1.0, 0.4865], ["N", 0.1667, 0.1667, 0.4865], ["N", 0.3333, 0.5, 0.4865], ["N", 0.5, 0.8333, 0.4865], ["N", 0.5, 0.3333, 0.4865], ["N", 0.6667, 0.6667, 0.4865], ["N", 0.8333, 1.0, 0.4865], ["N", 0.6667, 0.1667, 0.4865], ["N", 0.8333, 0.5, 0.4865], ["N", 0.0, 0.8333, 0.4865], ["N", 1.0, 0.3333, 0.4865], ["Ga", 0.1667, 0.6667, 0.4437], ["Ga", 0.3333, 1.0, 0.4437], ["Ga", 0.1667, 0.1667, 0.4437], ["Ga", 0.3333, 0.5, 0.4437], ["Ga", 0.5, 0.8333, 0.4437], ["Ga", 0.5, 0.3333, 0.4437], ["Ga", 0.6667, 0.6667, 0.4437], ["Ga", 0.8333, 1.0, 0.4437], ["Ga", 0.6667, 0.1667, 0.4437], ["Ga", 0.8333, 0.5, 0.4437], ["Ga", 0.0, 0.8333, 0.4437], ["Ga", 1.0, 0.3333, 0.4437], ["N", 0.0, 0.5, 0.4297], ["N", 0.1667, 0.8333, 0.4297], ["N", 0.0, 0.0, 0.4297], ["N", 0.1667, 0.3333, 0.4297], ["N", 0.3333, 0.6667, 0.4297], ["N", 0.3333, 0.1667, 0.4297], ["N", 0.5, 0.5, 0.4297], ["N", 0.6667, 0.8333, 0.4297], ["N", 0.5, 0.0, 0.4297], ["N", 0.6667, 0.3333, 0.4297], ["N", 0.8333, 0.6667, 0.4297], ["N", 0.8333, 0.1667, 0.4297], ["Ga", 0.0, 0.5, 0.3868], ["Ga", 0.1667, 0.8333, 0.3868], ["Ga", 0.0, 0.0, 0.3868], ["Ga", 0.1667, 0.3333, 0.3868], ["Ga", 0.3333, 0.6667, 0.3868], ["Ga", 0.3333, 0.1667, 0.3868], ["Ga", 0.5, 0.5, 0.3868], ["Ga", 0.6667, 0.8333, 0.3868], ["Ga", 0.5, 0.0, 0.3868], ["Ga", 0.6667, 0.3333, 0.3868], ["Ga", 0.8333, 0.6667, 0.3868], ["Ga", 0.8333, 0.1667, 0.3868], ["N", 0.1667, 0.6667, 0.3728], ["N", 0.3333, 1.0, 0.3728], ["N", 0.1667, 0.1667, 0.3728], ["N", 0.3333, 0.5, 0.3728], ["N", 0.5, 0.8333, 0.3728], ["N", 0.5, 0.3333, 0.3728], ["N", 0.6667, 0.6667, 0.3728], ["N", 0.8333, 1.0, 0.3728], ["N", 0.6667, 0.1667, 0.3728], ["N", 0.8333, 0.5, 0.3728], ["N", 0.0, 0.8333, 0.3728], ["N", 1.0, 0.3333, 0.3728], ["H", 0.3333, 1.0, 0.3505], ["H", 0.1667, 0.1667, 0.3505], ["H", 0.3333, 0.5, 0.3505], ["H", 0.5, 0.8333, 0.3505], ["H", 0.6667, 0.6667, 0.3505], ["H", 0.6667, 0.1667, 0.3505], ["H", 0.8333, 0.5, 0.3505], ["H", 0.0, 0.8333, 0.3505], ["H", 1.0, 0.3333, 0.3505], ["Ga", 0.0117, 0.5015, 0.002], ["Ga", 0.1688, 0.8358, 0.9994], ["Ga", 0.9972, 0.0009, 0.002], ["Ga", 0.1649, 0.3332, 0.001], ["Ga", 0.3348, 0.6749, 0.9968], ["Ga", 0.3289, 0.1675, 0.9986], ["Ga", 0.4964, 0.5039, 0.9991], ["Ga", 0.6678, 0.841, 0.0025], ["Ga", 0.4976, 0.0033, 1.0], ["Ga", 0.6688, 0.3417, 0.9998], ["Ga", 0.8275, 0.6718, 0.0032], ["Ga", 0.8363, 0.1708, 0.9982], ["N", 0.1724, 0.6729, 0.0148], ["N", 0.3324, 0.0046, 0.0139], ["N", 0.166, 0.168, 0.0152], ["N", 0.3307, 0.5053, 0.0123], ["N", 0.4997, 0.8382, 0.014], ["N", 0.4969, 0.3366, 0.0126], ["N", 0.6609, 0.6685, 0.0158], ["N", 0.8341, 0.0057, 0.015], ["N", 0.6666, 0.1705, 0.0128], ["N", 0.8405, 0.5079, 0.0137], ["N", 0.0009, 0.8348, 0.0138], ["N", 0.9999, 0.3315, 0.0152], ["Ga", 0.1684, 0.668, 0.0568], ["Ga", 0.3333, 0.0009, 0.0565], ["Ga", 0.1673, 0.1672, 0.0572], ["Ga", 0.333, 0.5016, 0.0559], ["Ga", 0.499, 0.8336, 0.0566], ["Ga", 0.499, 0.3335, 0.056], ["Ga", 0.6652, 0.6665, 0.0577], ["Ga", 0.8336, 0.0016, 0.0572], ["Ga", 0.6669, 0.1667, 0.056], ["Ga", 0.8347, 0.5008, 0.0567], ["Ga", 0.0012, 0.8338, 0.0569], ["Ga", 0.9996, 0.3322, 0.0572], ["N", 0.0, 0.5, 0.0709], ["N", 0.1667, 0.8333, 0.0709], ["N", 0.0, 0.0, 0.0709], ["N", 0.1667, 0.3333, 0.0709], ["N", 0.3333, 0.6667, 0.0709], ["N", 0.3333, 0.1667, 0.0709], ["N", 0.5, 0.5, 0.0709], ["N", 0.6667, 0.8333, 0.0709], ["N", 0.5, 0.0, 0.0709], ["N", 0.6667, 0.3333, 0.0709], ["N", 0.8333, 0.6667, 0.0709], ["N", 0.8333, 0.1667, 0.0709], ["Ga", 0.0, 0.5, 0.1137], ["Ga", 0.1667, 0.8333, 0.1137], ["Ga", 0.0, 0.0, 0.1137], ["Ga", 0.1667, 0.3333, 0.1137], ["Ga", 0.3333, 0.6667, 0.1137], ["Ga", 0.3333, 0.1667, 0.1137], ["Ga", 0.5, 0.5, 0.1137], ["Ga", 0.6667, 0.8333, 0.1137], ["Ga", 0.5, 0.0, 0.1137], ["Ga", 0.6667, 0.3333, 0.1137], ["Ga", 0.8333, 0.6667, 0.1137], ["Ga", 0.8333, 0.1667, 0.1137], ["N", 0.1667, 0.6667, 0.1277], ["N", 0.3333, 1.0, 0.1277], ["N", 0.1667, 0.1667, 0.1277], ["N", 0.3333, 0.5, 0.1277], ["N", 0.5, 0.8333, 0.1277], ["N", 0.5, 0.3333, 0.1277], ["N", 0.6667, 0.6667, 0.1277], ["N", 0.8333, 1.0, 0.1277], ["N", 0.6667, 0.1667, 0.1277], ["N", 0.8333, 0.5, 0.1277], ["N", 0.0, 0.8333, 0.1277], ["N", 1.0, 0.3333, 0.1277], ["Ga", 0.1667, 0.6667, 0.1706], ["Ga", 0.3333, 1.0, 0.1706], ["Ga", 0.1667, 0.1667, 0.1706], ["Ga", 0.3333, 0.5, 0.1706], ["Ga", 0.5, 0.8333, 0.1706], ["Ga", 0.5, 0.3333, 0.1706], ["Ga", 0.6667, 0.6667, 0.1706], ["Ga", 0.8333, 1.0, 0.1706], ["Ga", 0.6667, 0.1667, 0.1706], ["Ga", 0.8333, 0.5, 0.1706], ["Ga", 0.0, 0.8333, 0.1706], ["Ga", 1.0, 0.3333, 0.1706], ["N", 0.0, 0.5, 0.1846], ["N", 0.1667, 0.8333, 0.1846], ["N", 0.0, 0.0, 0.1846], ["N", 0.1667, 0.3333, 0.1846], ["N", 0.3333, 0.6667, 0.1846], ["N", 0.3333, 0.1667, 0.1846], ["N", 0.5, 0.5, 0.1846], ["N", 0.6667, 0.8333, 0.1846], ["N", 0.5, 0.0, 0.1846], ["N", 0.6667, 0.3333, 0.1846], ["N", 0.8333, 0.6667, 0.1846], ["N", 0.8333, 0.1667, 0.1846], ["Ga", 0.0, 0.5, 0.2274], ["Ga", 0.1667, 0.8333, 0.2274], ["Ga", 0.0, 0.0, 0.2274], ["Ga", 0.1667, 0.3333, 0.2274], ["Ga", 0.3333, 0.6667, 0.2274], ["Ga", 0.3333, 0.1667, 0.2274], ["Ga", 0.5, 0.5, 0.2274], ["Ga", 0.6667, 0.8333, 0.2274], ["Ga", 0.5, 0.0, 0.2274], ["Ga", 0.6667, 0.3333, 0.2274], ["Ga", 0.8333, 0.6667, 0.2274], ["Ga", 0.8333, 0.1667, 0.2274], ["N", 0.1667, 0.6667, 0.2415], ["N", 0.3333, 1.0, 0.2415], ["N", 0.1667, 0.1667, 0.2415], ["N", 0.3333, 0.5, 0.2415], ["N", 0.5, 0.8333, 0.2415], ["N", 0.5, 0.3333, 0.2415], ["N", 0.6667, 0.6667, 0.2415], ["N", 0.8333, 1.0, 0.2415], ["N", 0.6667, 0.1667, 0.2415], ["N", 0.8333, 0.5, 0.2415], ["N", 0.0, 0.8333, 0.2415], ["N", 1.0, 0.3333, 0.2415], ["H", 0.3333, 1.0, 0.2638], ["H", 0.1667, 0.1667, 0.2638], ["H", 0.3333, 0.5, 0.2638], ["H", 0.5, 0.8333, 0.2638], ["H", 0.6667, 0.6667, 0.2638], ["H", 0.6667, 0.1667, 0.2638], ["H", 0.8333, 0.5, 0.2638], ["H", 0.0, 0.8333, 0.2638], ["H", 1.0, 0.3333, 0.2638], ["O", 0.6315, 0.8142, 0.6521], ["O", 0.1018, 0.7412, 0.7307], ["O", 0.9692, 0.0084, 0.7111], ["O", 0.0249, 0.5042, 0.6578], ["O", 0.4743, 0.3381, 0.8369], ["O", 0.8941, 0.9536, 0.8739], ["Y", 0.022, 0.3373, 0.6871], ["Y", 0.8398, 0.9546, 0.9201], ["O", 0.6107, 0.8651, 0.7009], ["Y", 0.8076, 0.8507, 0.6859], ["O", 0.8671, 0.1007, 0.7896], ["O", 0.1872, 0.828, 0.9593], ["Si", 0.6602, 0.6854, 0.9499], ["O", 0.8049, 0.7788, 0.8099], ["O", 0.0439, 0.4993, 0.9627], ["O", 0.7245, 0.3089, 0.7997], ["O", 0.5551, 0.7909, 0.8099], ["Y", 0.6699, 0.1908, 0.9359], ["O", 0.6607, 0.3509, 0.7415], ["Y", 0.917, 0.4992, 0.8123], ["Y", 0.1233, 0.0798, 0.8704], ["O", 0.3822, 0.8497, 0.6957], ["O", 0.6007, 0.0381, 0.7478], ["Si", 0.145, 0.1521, 0.9489], ["Y", 0.1335, 0.4137, 0.853], ["Y", 0.6093, 0.5759, 0.8277], ["O", 0.5525, 0.4426, 0.8887], ["Y", 0.2003, 0.9286, 0.8073], ["O", 0.6803, 0.6294, 0.7001], ["O", 0.3514, 0.7928, 0.848], ["Si", 0.0254, 0.2193, 0.7996], ["O", 0.2877, 0.1576, 0.9588], ["O", 0.474, 0.999, 0.9587], ["O", 0.7777, 0.5421, 0.8381], ["O", 0.2059, 0.5165, 0.8981], ["O", 0.7445, 0.7898, 0.7548], ["O", 0.3304, 0.1752, 0.651], ["O", 0.0902, 0.7145, 0.7916], ["O", 0.314, 0.0829, 0.769], ["Y", 0.1589, 0.6795, 0.688], ["Y", 0.2345, 0.5359, 0.7631], ["Si", 0.5781, 0.3118, 0.7107], ["O", 0.8592, 0.2479, 0.7187], ["O", 0.5493, 0.471, 0.7878], ["O", 0.0162, 0.5307, 0.8552], ["Y", 0.4284, 0.557, 0.901], ["O", 0.3436, 0.7683, 0.7616], ["Si", 0.3357, 0.8514, 0.9451], ["O", 0.0224, 0.9305, 0.7766], ["O", 0.6923, 0.3675, 0.9607], ["O", 0.8403, 0.1771, 0.9581], ["O", 0.1756, 0.3281, 0.6554], ["O", 0.1396, 0.2742, 0.7736], ["Y", 0.3553, 0.0168, 0.6708], ["Y", 0.3609, 0.9542, 0.739], ["O", 0.1586, 0.9072, 0.855], ["O", 0.8072, 0.6498, 0.6533], ["Y", 0.6875, 0.0939, 0.6971], ["Y", 0.8036, 0.9606, 0.831], ["O", 0.8374, 0.1722, 0.6584], ["Si", 0.8649, 0.7997, 0.7767], ["O", 0.1893, 0.5242, 0.711], ["O", 0.2933, 0.5678, 0.8155], ["O", 0.174, 0.8299, 0.6536], ["O", 0.795, 0.6735, 0.9621], ["O", 0.9312, 0.2504, 0.8758], ["O", 0.5227, 0.4963, 0.655], ["Si", 0.4175, 0.7077, 0.8316], ["O", 0.3643, 0.6791, 0.6576], ["Y", 0.5595, 0.8236, 0.7583], ["O", 0.4146, 0.0595, 0.8211], ["Y", 0.6215, 0.5471, 0.7463], ["O", 0.0608, 0.1534, 0.8288], ["O", 0.6814, 0.0441, 0.8505], ["O", 0.2907, 0.343, 0.8739], ["Y", 0.0331, 0.3555, 0.9269], ["O", 0.0045, 0.0131, 0.9617], ["O", 0.3344, 0.8651, 0.9097], ["Si", 0.6704, 0.5387, 0.6717], ["O", 0.5239, 0.1503, 0.7027], ["O", 0.4397, 0.5884, 0.7412], ["O", 0.6634, 0.7144, 0.9153], ["O", 0.0136, 0.3545, 0.81], ["O", 0.7261, 0.0559, 0.9071], ["Y", 0.792, 0.238, 0.7633], ["O", 0.0893, 0.1411, 0.9154], ["Y", 0.9056, 0.5639, 0.9451], ["Y", 0.1385, 0.1206, 0.6771], ["O", 0.4821, 0.6482, 0.8576], ["O", 0.9507, 0.6575, 0.903], ["O", 0.9876, 0.495, 0.7612], ["O", 0.5272, 0.9757, 0.6531], ["O", 0.2395, 0.0295, 0.7075], ["Y", 0.1472, 0.7245, 0.8796], ["O", 0.182, 0.2783, 0.7106], ["O", 0.8678, 0.6552, 0.7645], ["O", 0.3559, 0.7224, 0.9573], ["O", 0.8578, 0.3858, 0.9176], ["O", 0.6749, 0.3979, 0.6812], ["Y", 0.5095, 0.2545, 0.7956], ["O", 0.4672, 0.3649, 0.7145], ["O", 0.5126, 0.5497, 0.959], ["O", 0.6891, 0.8364, 0.9626], ["O", 0.6612, 0.2208, 0.8824], ["Si", 0.0191, 0.6556, 0.7592], ["Y", 0.3575, 0.4748, 0.6968], ["Y", 0.4513, 0.0203, 0.8635], ["O", 0.3637, 0.1553, 0.881], ["Si", 0.5004, 0.8264, 0.6716], ["O", 0.1549, 0.2996, 0.9605], ["Y", 0.1434, 0.1082, 0.7442], ["Si", 0.7627, 0.1505, 0.8772], ["O", 0.9637, 0.9668, 0.6514], ["Y", 0.7872, 0.4709, 0.88], ["Si", 0.4244, 0.3148, 0.8705]]}, "definitions": "The barrier for holes is the channel's valence edge less the insulator's, and that for electrons is the insulator's conduction edge less the channel's. By our own rule, the glass's valence edge passes over one filled level for every 20 anions, which in oxides usually puts it 0.2 to 0.7 eV under the highest, and with nitrogen can put it further. Its conduction edge passes over up to as many empty levels that are spread over fewer than ten atoms.", "run_times": ["r²SCAN and HSE06 on the channel's crystal (4 atoms): 11 s on 16 vCPUs (Intel Xeon).", "melt, quench and vibrations of the glass with PET-MAD, 6 runs (106 atoms): 1,943 to 2,225 s each on 4 vCPUs (AMD EPYC).", "r²SCAN relaxation of the glass in the DFT code, 6 runs (106 atoms): 108 to 1,017 s each on 16 vCPUs (AMD EPYC, Intel Xeon).", "levels of the glass in the DFT code, once with HSE06 and twice with dielectric-dependent PBE0, 6 runs (106 atoms): 289 to 596 s each on 16 vCPUs (AMD EPYC, Intel Xeon).", "melt and quench of the insulator on the channel with PET-MAD, 10 runs (283 atoms): 672 to 2,338 s each on 16 vCPUs (AMD EPYC, Intel Xeon).", "r²SCAN relaxation of the stack in the DFT code, 10 runs (373 atoms): 312 to 608 s each on 16 vCPUs (AMD EPYC, Intel Xeon)."]}